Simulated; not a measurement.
{"formula": "Al2W3O12", "space_group": "Pbcn", "property": "the optical frequencies, with the atoms that move in each", "method": {"name": "lattice dynamics at Γ, starting from the crystal as relaxed in rVV10", "program": "VASP 6.6.1", "run_in": "rVV10", "as_run": ["VASP calculated the vibrations at Γ from displacements in rVV10, for the relaxed crystal."], "in_general": "The harmonic frequencies at the zone centre of the primitive cell are calculated in the ground state's own method and magnetic order, for a metal or an insulator. They leave out the longitudinal shift, anharmonicity and the rest of the zone, so they can't show that a crystal is stable. Against 15 or more crystals' measurements, r²SCAN's and HSE06's highest frequency was typically 2 or 3% off, more if soft. Our DFT code gives the force constants, or VASP the forces on displaced atoms, from which our own scripts take them. The scripts impose the crystal's symmetry and the acoustic sum rule, and find the modes."}, "notes": ["VASP calculated the vibrations at Γ from displacements in rVV10, for the relaxed crystal."], "caution": "Some of these results are doubtful; see the notes after them.", "structure": {"cell": {"a": 12.665, "b": 9.164, "c": 9.238}, "sites": [["Al", "8d", 0.1206, 0.2503, 0.0355], ["W", "4c", 0, 0.5233, 0.25], ["W", "8d", 0.145, 0.1003, 0.3787], ["O", "8d", 0.0192, 0.1784, 0.4231], ["O", "8d", 0.0624, 0.3662, 0.8854], ["O", "8d", 0.0986, 0.4083, 0.1687], ["O", "8d", 0.1404, 0.094, 0.9042], ["O", "8d", 0.1738, 0.1345, 0.1909], ["O", "8d", 0.2435, 0.1798, 0.494]], "relaxed_in": "rVV10", "starting_structure": "a calculated one from the Materials Project"}, "values": {"lowest_optical_vibration_at_Γ_in_cm⁻¹": -9, "highest_vibration_at_Γ_without_the_longitudinal_shift_in_cm⁻¹": 1014}, "notes_on_the_results": {"notes": ["Optical vibrations at Γ in cm⁻¹, each with the element that has the largest share of its kinetic energy: 9i (87% O), 49 (51% O), 55 (61% W), 55 (60% W), 59 (62% W), 64 (62% W), 65 (63% W), 67 (59% W), 69 (61% W), 71 (58% W), 71 (63% W), 75 (71% W), 87 (69% O), 87 (61% W), 88 (65% O), 89 (87% O), 91 (63% O), 92 (55% W), 93 (64% W), 96 (47% O), 101 (66% W), 103 (63% W), 105 (73% W), 106 (76% O), 110 (55% W), 112 (58% W), 113 (73% W), 113 (74% W), 119 (72% W), 119 (54% W), 123 (65% W), 124 (50% O), 125 (79% W), 125 (64% W), 128 (74% W), 128 (74% W), 130 (46% O), 144 (90% O), 145 (70% O), 150 (65% O), 151 (50% W), 153 (50% O), 156 (67% W), 158 (73% O), 161 (85% O), 163 (54% W), 174 (76% O), 184 (82% O), 188 (76% O), 189 (87% O), 193 (75% O), 194 (81% O), 198 (85% O), 201 (76% O), 205 (75% O), 208 (91% O), 210 (83% O), 213 (93% O), 222 (82% O), 227 (84% O), 227 (82% O), 229 (87% O), 233 (90% O), 234 (93% O), 235 (85% O), 255 (83% O), 256 (97% O), 256 (85% O), 260 (95% O), 262 (75% O), 263 (87% O), 263 (78% O), 266 (89% O), 267 (77% O), 268 (91% O), 271 (66% O), 275 (87% O), 278 (76% O), 278 (95% O), 279 (80% O), 282 (77% O), 284 (79% O), 284 (79% O), 285 (90% O), 285 (89% O), 286 (88% O), 287 (91% O), 294 (83% O), 294 (91% O), 297 (83% O), 303 (87% O), 303 (82% O), 304 (82% O), 312 (93% O), 316 (89% O), 317 (75% O), 321 (86% O), 321 (88% O), 323 (85% O), 326 (85% O), 328 (92% O), 331 (91% O), 332 (76% O), 333 (82% O), 334 (88% O), 337 (81% O), 338 (85% O), 341 (69% O), 346 (97% O), 347 (78% O), 350 (90% O), 350 (89% O), 351 (64% O), 357 (77% O), 357 (95% O), 358 (89% O), 365 (94% O), 369 (90% O), 369 (84% O), 370 (79% O), 372 (94% O), 374 (90% O), 374 (83% O), 374 (89% O), 374 (75% O), 377 (89% O), 380 (94% O), 385 (83% O), 387 (74% O), 411 (74% Al), 413 (64% Al), 418 (68% Al), 419 (59% Al), 419 (66% Al), 420 (74% Al), 422 (63% Al), 425 (64% Al), 426 (64% Al), 426 (53% Al), 428 (55% Al), 431 (62% Al), 433 (50% Al), 436 (54% Al), 439 (57% Al), 450 (68% Al), 450 (52% Al), 454 (71% Al), 457 (66% Al), 460 (68% Al), 461 (51% Al), 478 (68% Al), 492 (70% Al), 494 (70% Al), 808 (90% O), 809 (90% O), 810 (90% O), 812 (90% O), 813 (90% O), 819 (89% O), 819 (89% O), 822 (90% O), 823 (90% O), 823 (90% O), 834 (90% O), 852 (90% O), 855 (90% O), 856 (91% O), 860 (91% O), 860 (90% O), 865 (91% O), 866 (91% O), 867 (91% O), 867 (91% O), 868 (91% O), 872 (91% O), 872 (91% O), 875 (91% O), 875 (91% O), 885 (91% O), 887 (91% O), 889 (92% O), 890 (91% O), 949 (95% O), 956 (96% O), 957 (92% O), 968 (97% O), 976 (96% O), 987 (98% O), 990 (97% O), 991 (96% O), 992 (98% O), 993 (98% O), 995 (94% O), 996 (97% O), 998 (92% O), 998 (98% O), 1007 (97% O), 1007 (96% O), 1009 (98% O), 1013 (95% O), 1014 (100% O). In a polar crystal these are the transverse frequencies.", "The lowest frequency is too near zero to tell whether the crystal would distort, since for such a vibration a real one under 30 cm⁻¹ can't be told from an imaginary one.", "By site, the lowest vibration's kinetic energy is 23% O4, 17% O1, 16% O6, 14% O2, 12% O3 and 12% W1.", "With an imaginary vibration, no element's frequency in step with its copies is given, nor the root mean square of all."], "on_the_method": {"caveats": ["The lowest frequency is too near zero to tell whether the crystal would distort, since for such a vibration a real one under 30 cm⁻¹ can't be told from an imaginary one."]}}, "run_times": {"this_calculation": ["VASP, rVV10 forces in one displaced cell for Γ phonons, 51 runs (68 atoms, 8 k-points): 22 min to 2.2 h each on 16 vCPUs, summing to 40 h."]}}